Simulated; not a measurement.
{"formula": "Ag2TeS3", "space_group": "Cc", "property": "band gap under pressure", "method": {"name": "r²SCAN, from cells of slightly less and more volume with the shape and atoms relaxed, at 0 K", "program": "dft", "known_error": "In our tests of r²SCAN on nine mostly stiff crystals without moments, the gap's dE/d ln V was on average 1.0 eV from the measured one and its dE/dP 7 meV per GPa, though a soft crystal's error per GPa can be many times that."}, "notes": ["The slopes leave out spin–orbit coupling, which can change them.", "The remaining notes are on the crystal's structure and ground state.", "r²SCAN puts Cu's and Ag's filled d levels too high, so such a compound's gap is typically 0.6 to 1.1 eV too narrow, and can close."], "structure": {"cell": {"a": 6.832, "b": 11.562, "c": 7.987, "beta": 115.79}, "sites": [["Ag", "4a", 0, 0.0499, 0], ["Ag", "4a", 0.004, 0.2808, 0.455], ["Te", "4a", 0.0149, 0.3954, 0.9857], ["S", "4a", 0.2308, 0.2287, 0.1007], ["S", "4a", 0.2598, 0.4601, 0.6801], ["S", "4a", 0.281, 0.128, 0.6375]], "relaxed_in": "r²SCAN", "starting_structure": "a measured one from the Crystallography Open Database"}, "values": {"gap_slope_with_pressure_meV_per_GPa": -164, "gap_slope_with_log_volume_eV": 4.27, "least_direct_gap_slope_with_log_volume_eV": 4.27, "hydrostatic_bulk_modulus_GPa": 26.0}, "ground_state": {"method": "r²SCAN", "program": "dft", "energy_above_hull_meV_per_atom": 0, "band_gap_eV": 1.58, "band_gap_with_spin_orbit_eV": 1.54, "magnetic_order": "none"}, "notes_on_the_results": {"notes": ["With 2% less and more volume (steps of 0.02 in ln V), and the shape and atoms relaxed, the pressure changes by +0.53 and −0.51 GPa, which is a bulk modulus of 26.0 GPa. Each 1% of volume changes a by 0.14%, b by 0.15% and c by 0.91%, and the angles too.", "The r²SCAN gap changes by −92 meV when squeezed and by +79 meV when stretched, so dE/d ln V is 4.27 eV and dE/dP is −164.4 meV per GPa.", "The gap stays direct, so the least direct gap has nearly the same slope."]}, "run_times": {"this_property": ["r²SCAN relaxation in a fixed cell, 7 runs (12 atoms, 135 k-points): from 17 s (3 steps) to 36 s (6 steps) on 16 vCPUs (AMD EPYC), summing to 3.1 min.", "r²SCAN single point with band energies, 3 runs (12 atoms): from 19 s (32 k-points, bands at 56 k-points) to 31 s (36 k-points, bands at 44 k-points) on 4 vCPUs (AMD EPYC), summing to 70 s.", "Together these used 55 vCPU-minutes."]}}